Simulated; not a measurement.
{"formula": "Ca2MnNb2O8", "space_group": "C2/c", "property": "Bader charges", "method": {"name": "r²SCAN+U (U = 1.7 eV on Mn), with Bader's analysis of the density", "program": "our DFT code", "known_error": "In our tests on over 100 crystals, our DFT code's and VASP's mean charges of an element differed by 0.01 e in the median, and by about 0.3 e at most, in perchlorates, where our DFT code's match a calculation with all the electrons."}, "notes": ["Sites are numbered by element in the order of the structure's list, and are given only where an element's atoms differ by 0.05 e or more.", "A Bader charge is not an oxidation state: in a salt it's usually smaller, and in an alloy it also counts how the atoms share the space.", "Our own script averages the atoms' charges, and gives any maximum of the density on a bond between two like atoms of a non-metal or metalloid to those atoms.", "The remaining notes are on the crystal's structure and ground state.", "In our tests on oxides of divalent Mn or Ni, the gap in r²SCAN with a U was mostly too narrow, by up to 1.8 eV.", "r²SCAN+U can choose the wrong magnetic order, or give one to a crystal that really has none."], "structure": {"cell": {"a": 19.029, "b": 6.287, "c": 5.468, "beta": 91.53}, "sites": [["Ca", "8f", 0.2093, 0.1846, 0.2439], ["Mn", "4e", 0, 0.146, 0.25], ["Nb", "8f", 0.1132, 0.3475, 0.7571], ["O", "8f", 0.0581, 0.1506, 0.5905], ["O", "8f", 0.0721, 0.3757, 0.0889], ["O", "8f", 0.1842, 0.4406, 0.51], ["O", "8f", 0.1843, 0.1481, 0.8453]], "relaxed_in": "r²SCAN+U (U = 1.7 eV on Mn)", "starting_structure": "a calculated one from the Materials Project"}, "values": {"mean_charges_e": {"Ca": 1.58, "Mn": 1.6, "Nb": 2.8, "O": -1.3}, "charges_of_unlike_sites_e": {"O1": -1.23, "O2": -1.29, "O3": -1.36, "O4": -1.3}, "mean_basin_volumes_Å3": {"Ca": 11.5, "Mn": 10.4, "Nb": 9.6, "O": 13.9}}, "ground_state": {"method": "r²SCAN+U", "program": "our DFT code", "energy_above_hull_meV_per_atom": 70, "magnetic_order": "antiferromagnetic"}, "run_times": {"this_property": ["Our DFT code, r²SCAN+U single point with Bader charges (52 atoms, 60 k-points, spin-polarised): 90 s on 16 vCPUs (AMD EPYC)."]}}